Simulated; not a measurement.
{"formula": "CdS", "space_group": "Fm-3m", "property": "point defect", "of": {"defect": "Cd on S's site"}, "method": {"name": "HSE06 supercell at one k-point, with the atoms held where r²SCAN left them after a search in PBEsol, and corrected for its size", "program": "VASP 6.6.1, with our DFT code for the band gap and the permittivities, and pydefect 0.10.1 for the correction"}, "notes": ["Only the nearest neighbours are listed, so longer bonds may be left out.", "A shallow level's depth isn't the hybrid's own, since the model takes its mass and permittivity from the study in r²SCAN.", "The remaining notes are on the crystal's structure and ground state.", "A real form can lie above another if it is made at high pressure or temperature. DFT can also misrank two forms, as r²SCAN puts rutile above anatase, and hcp Co above bcc."], "caution": "The crystal's structure or ground state is in some doubt; see the notes after the results.", "values": {"host_band_gap_eV": 1.24, "stable_charges": [2, 1, 0], "transition_levels": [{"charges": "+2/+1", "above_valence_band_eV": 1.22, "below_conduction_band_eV": 0.01, "kind": "shallow donor"}, {"charges": "+1/0", "above_valence_band_eV": 1.24, "below_conduction_band_eV": 0.0, "kind": "shallow donor"}]}, "structure": {"cell": {"a": 5.453}, "sites": [["Cd", "4a", 0, 0, 0], ["S", "4b", 0.5, 0.5, 0.5]], "relaxed_in": "r²SCAN", "starting_structure": "a calculated one from the Materials Project"}, "ground_state": {"method": "r²SCAN", "program": "our DFT code", "energy_above_hull_meV_per_atom": 80, "magnetic_order": "none"}, "notes_on_the_results": {"notes": ["Charges from +2 to −4 were calculated, in a supercell of 54 atoms whose images lie 11.6 Å apart. There, at one mean-value k-point, away from Γ, VASP relaxed 17 defect structures with PBEsol, and then, with r²SCAN, the best at each charge that the defect held. A relaxation stops, often at its first step in the second functional, once it is predicted to gain under 4 meV more in the first or 8 meV in the second, and that gain is counted. One that runs out of steps may have up to 50 meV left. The size correction (after Kumagai and Oba) uses a static permittivity of 29.", "VASP then ran HSE06 on two of the defect's structures and on the perfect cell, with the atoms held. Those are the states that were stable in r²SCAN or might become so, and the hybrid hasn't tested any other charge. The valence-band top is the perfect cell's highest level, moved by r²SCAN's step from its k-point to the true top, and the gap of 1.2 eV is HSE06's by our DFT code.", "As the Fermi level rises through the gap, the defect's charge goes from +2 to +1, then 0. (+2/+1) is shallow: no deeper state of its electron was found, and a hydrogen-like model with a calculated band mass of 0.23 free-electron masses binds it by roughly 0.015 eV. (+1/0) is shallow: no deeper state of its electron was found, and a hydrogen-like model with a calculated band mass of 0.23 free-electron masses binds it by under 0.01 eV. No negative state was found to be stable in the gap.", "Counting from the valence-band top, the study from r²SCAN's energies, in the same gap, has (+2/+1) shallow, about 0.015 eV from the conduction-band bottom by a hydrogen-like model; (+1/0) shallow, under 0.01 eV from the conduction-band bottom by a hydrogen-like model.", "At a charge of +2, it has 6 Cd at 2.95 Å, where S had 6 Cd at 2.73 Å.", "The remaining notes are on the crystal's structure and ground state.", "The crystal lies 80 meV per atom above another structure of this formula, a measured one (COD 1011054) in space group P6_3mc.", "At its size, the gap in r²SCAN is typically 20 to 40% too narrow, by our tests, and can be under half the real one."], "on_the_method": {"known_error": "This sort of defect wasn't checked systematically, but donors' levels deeper than 0.1 eV were 0.3 eV from measured ones on average, and anion vacancies' 0.5 eV."}}, "run_times": {"this_property": ["Our DFT code, r²SCAN single point (2 atoms, 6×6×6 k-mesh): 4 s on 4 vCPUs (Intel Xeon Platinum 8259CL).", "Our DFT code, HSE06 single point with band energies (2 atoms, 7×7×7 k-mesh, bands at 3 k-points): 32 s on 16 vCPUs (AMD EPYC).", "Our DFT code, r²SCAN single point with band energies (2 atoms, 432 k-points, bands at 4 k-points): 4 s on 4 vCPUs (AMD EPYC).", "Our DFT code, r²SCAN DFPT Γ-point phonons, permittivity and Born charges with their ground state (2 atoms, 7×7×7 k-mesh, further k-points of its own for the field's response): 11 s on 4 vCPUs (AMD EPYC).", "pydefect, finite-size charge corrections, 18 runs: 2 to 3 s each on 4 vCPUs (AMD EPYC), summing to 42 s.", "Its runs, timed or not, include those on the perfect crystal, and the semilocal search for the defect's structures."]}}